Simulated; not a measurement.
{"formula": "LaAuZnIn", "space_group": "F-43m", "property": "orbital make-up of the electronic states", "method": {"name": "r²SCAN, with Löwdin's projections of the states", "program": "our DFT code", "known_error": "In our tests on 61 crystals, our DFT code and VASP agreed within 0.05 eV on a centre and 1 point on a share nine times in ten, but another choice of orbitals often changes a share by 10 to 60% of itself, and typically moves a centre by 0.1 eV, or by 0.3 for an early metal's d and 0.7 for a metal's p."}, "notes": ["Our DFT code projects the states on free atoms' orbitals, made orthogonal by Löwdin's method, and our own script averages over energy, so counts and shares are approximate.", "A shell's centre is the mean energy of the middle 80% of its filled states, over all its element's atoms, and its marks are the means around their 10% and 90% points. Its count includes its share of the bonds, so a formally empty shell has one too.", "In our tests against measurement (in arXiv:1505.05245 and arXiv:2007.11150), r²SCAN put the d states of Zn and Cd 1.6 to 3.2 eV too high.", "Energies are from the Fermi level, and states are counted down to −12 eV, or −17 for La 5d, Zn 3d, In 5s and In 5p. A shell may have gaps between its marks, so its centre is a mean and needn't be a level. Weight in a distant band can pull a mark far out, and the centre too.", "Densities of states are of both spins, and are converged to about 5%, except beside narrow peaks and in dips. Those at the Fermi level are averaged over about 0.1 eV, so beside a steep edge they take in its tail.", "The rest of the states lies in shells that aren't named, such as most elements' outer s, or in no orbital, as between the atoms. Most metals' empty p shells aren't projected on, so their neighbours' counts and shares take in part of that weight.", "The d shell of La is wide enough to take in part of the neighbours' states, so its weight in the filled states and at the Fermi level can be too high.", "The f shell of La is empty in the free atom, so its count is mixed in from other states, and its weight in the filled states and at the Fermi level depends much on the projection.", "These states are calculated without spin–orbit coupling, which would split Au 5d and In 5p."], "structure": {"cell": {"a": 7.13}, "sites": [["La", "4a", 0, 0, 0], ["Au", "4c", 0.25, 0.25, 0.25], ["Zn", "4d", 0.75, 0.75, 0.75], ["In", "4b", 0.5, 0.5, 0.5]], "relaxed_in": "r²SCAN", "starting_structure": "a calculated one from the Alexandria database"}, "values": {"filled_shells": {"La 5d": {"electrons_per_atom": 2.6, "centre_eV": -2.81, "lower_mark_eV": -6.2, "upper_mark_eV": -0.6}, "La 4f": {"electrons_per_atom": 0.2, "centre_eV": -1.99, "lower_mark_eV": -5.2, "upper_mark_eV": -0.1}, "Au 5d": {"electrons_per_atom": 9.6, "centre_eV": -4.86, "lower_mark_eV": -5.5, "upper_mark_eV": -3.9}, "Zn 3d": {"electrons_per_atom": 9.9, "centre_eV": -7.65, "lower_mark_eV": -7.8, "upper_mark_eV": -7.5}, "In 5s": {"electrons_per_atom": 1.3, "centre_eV": -5.7, "lower_mark_eV": -7.9, "upper_mark_eV": -2.2}, "In 5p": {"electrons_per_atom": 2.5, "centre_eV": -2.59, "lower_mark_eV": -5.6, "upper_mark_eV": -0.6}}, "states_at_the_fermi_level_per_eV_per_atom": 0.42, "mean_states_per_eV_per_atom_in_ranges_from_the_fermi_level": {"−1.5 to 0 eV": 0.48, "−0.3 to 0 eV": 0.34, "0 to 0.3 eV": 0.45, "0 to 1.5 eV": 0.46}, "shares_at_the_fermi_level_percent": {"La 5d": 30, "In 5p": 25, "La 4f": 10, "In 5s": 6, "Au 5d": 4, "the rest": 24}, "states_at_the_fermi_level_per_eV_per_atom_of_its_element": {"La 5d": 0.51, "La 4f": 0.17, "Au 5d": 0.068, "Zn 3d": 0.006, "In 5s": 0.11, "In 5p": 0.43}}, "ground_state": {"method": "r²SCAN", "program": "our DFT code", "energy_above_hull_meV_per_atom": 88, "magnetic_order": "none"}, "notes_on_the_results": {"notes": ["Within 1.5 eV of the Fermi level the density of states, per eV and atom and averaged over about 0.1 eV, is highest (1.00) at −1.15 eV. It stays above half of that from −1.33 to −0.88 eV. Within 1.5 eV of the Fermi level it is lowest (0.20) at +0.75 eV."]}, "run_times": {"this_property": ["Our DFT code, r²SCAN single point with density of states (4 atoms, 9×9×9 k-mesh, 16×16×16 k-mesh for the density of states): 21 s on 4 vCPUs (AMD EPYC)."]}}